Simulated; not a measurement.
{"formula": "K2GdF5", "space_group": "Pnma", "property": "lattice thermal conductivity", "of": {"temperature_K": 300}, "method": {"name": "the phonons' Boltzmann equation with three-phonon, four-phonon and isotope scattering but none by spins, and wave-like tunnelling between branches, on forces from r²SCAN", "program": "The DFT code, phono3py 4.13 and FourPhonon 1.3, with our own scripts for the force constants", "known_error": "In our test of r²SCAN near 300 K on 7 crystals with such strongly damped phonons, it was typically a factor of 1.4 from the measured value, and mostly too low. None of those was a metal or a magnet, or held hydrogen."}, "notes": ["The crystal is taken as perfectly ordered, and any mixing of its elements on one kind of site, as in a solid solution, would usually lower the conductivity, and greatly if their masses differ widely.", "The conductivity is a mean over directions, for the perfect lattice as it is at 0 K, whether or not that survives to this temperature.", "The force constants were fitted to the forces in 46 randomly displaced supercells, with Born charges found by perturbation theory with PBEsol, on the crystal as relaxed in that.", "The forces are those of the antiferromagnetic state that was calculated, at 0 K. Heat that the spins carry is left out, and so is their scattering of phonons. That scattering would lower the lattice's part, above all where the spins are disordered. In our test at 300 K, MnF₂, MnO and MnTe, and NiO and Fe₂O₃ with a U, came out at 0.7 to 1.4 times their measured conductivities, but Cr₂O₃ at 3.4 times.", "The strongest bonds set the cubic forces' share, which says little of a loosely held atom.", "The carriers' medians are weighted by the heat that each mode carries, and that of the free path needn't be the product of the other two. These medians follow whichever modes still carry the heat, so more scattering can raise them.", "Branches are counted from the lowest at each wavevector.", "The phonons' mesh has 175 wavevectors, and a listed mode's share of the heat is that of all its equivalent wavevectors together. The modes nearest Γ also stand for the longer waves that the mesh misses, so their shares, and those of the lowest frequencies, depend on the mesh.", "Tunnelling between branches is in the conductivity, and is left out of the shares of the heat and of the medians.", "An element's sites are numbered in the order in which the structure lists them.", "The heat capacity and the diffusivity too are the vibrations' alone.", "Wavevectors q are in the reciprocal axes of the conventional cell.", "The remaining notes are on the crystal's structure and ground state.", "The gap of a halide in r²SCAN is typically 25 to 35% too narrow, by our tests.", "r²SCAN can choose the wrong magnetic order, or give one to a crystal that really has none."], "caution": "Some of these results are doubtful; see the notes after them.", "values": {"conductivity_W_per_m_K": 1.2, "conductivity_by_axis_W_per_m_K": {"a": 1.0, "b": 1.5, "c": 0.99}, "isotopically_pure_conductivity_W_per_m_K": 1.2, "conductivity_in_100_nm_grains_W_per_m_K": 1.0, "conductivity_by_axis_within_one_100_nm_grain_W_per_m_K": {"a": 0.85, "b": 1.4, "c": 0.86}, "frequency_below_which_heat_is_carried_in_100_nm_grains_cm-1": {"50%": 46, "90%": 173}, "percent_of_heat_by_the_lowest_three_branches_in_100_nm_grains": 61, "lattice_thermal_diffusivity_mm2_per_s": 0.51, "isochoric_heat_capacity_MJ_per_m3_K": 2.31, "heat_carriers": {"median_free_path_nm": 9.8, "median_speed_km_per_s": 2.0, "median_lifetime_ps": 4.2, "percent_of_heat_capacity_that_carries_half_the_heat": 0.68}, "frequency_below_which_heat_is_carried_cm-1": {"50%": 42, "90%": 143}, "percent_of_heat_by_frequency_cm-1": {"0 to 50": 63, "50 to 100": 23, "100 to 150": 5, "150 to 200": 2, "200 to 250": 1, "250 to 300": 1, "over 300": 5}, "percent_of_heat_by_branch": {"1": 26, "2": 19, "3": 22, "4": 4, "5": 4, "6": 2, "7 to 96": 23}, "modes_that_carry_the_most_heat": [{"branch": 3, "at": "q = (0, 1/5, 0)", "equivalent_wavevectors": 2, "frequency_cm-1": 42, "speed_km_per_s": 4.4, "lifetime_ps": 10, "percent_of_heat": 4.8}, {"branch": 1, "at": "q = (1/5, 0, 0)", "equivalent_wavevectors": 2, "frequency_cm-1": 12, "speed_km_per_s": 2.0, "lifetime_ps": 58, "percent_of_heat": 3.5}, {"branch": 3, "at": "q = (1/5, 0, 0)", "equivalent_wavevectors": 2, "frequency_cm-1": 23, "speed_km_per_s": 3.5, "lifetime_ps": 19, "percent_of_heat": 3.4}, {"branch": 1, "at": "q = (0, 0, 1/7)", "equivalent_wavevectors": 2, "frequency_cm-1": 14, "speed_km_per_s": 1.9, "lifetime_ps": 43, "percent_of_heat": 3.0}, {"branch": 3, "at": "q = (1/5, 1/5, 0)", "equivalent_wavevectors": 4, "frequency_cm-1": 47, "speed_km_per_s": 4.1, "lifetime_ps": 3.9, "percent_of_heat": 2.5}, {"branch": 3, "at": "q = (0, 0, 1/7)", "equivalent_wavevectors": 2, "frequency_cm-1": 26, "speed_km_per_s": 3.5, "lifetime_ps": 10, "percent_of_heat": 2.5}, {"branch": 1, "at": "q = (1/5, 1/5, 1/7)", "equivalent_wavevectors": 8, "frequency_cm-1": 28, "speed_km_per_s": 2.0, "lifetime_ps": 9.5, "percent_of_heat": 2.5}, {"branch": 2, "at": "q = (1/5, 1/5, 0)", "equivalent_wavevectors": 4, "frequency_cm-1": 25, "speed_km_per_s": 2.1, "lifetime_ps": 14, "percent_of_heat": 2.4}], "heat_capacity_weighted_anharmonic_linewidth_percent_of_frequency": 5.6, "cubic_forces_at_classical_thermal_displacements_percent_of_harmonic": 23, "four_phonon_percent_of_heat_carrying_phonons_scattering": 12, "tunnelling_percent_of_conductivity": 29}, "structure": {"cell": {"a": 10.749, "b": 7.357, "c": 6.59}, "sites": [["K", "8d", 0.1711, 0.0035, 0.0341], ["Gd", "4c", 0.0034, 0.25, 0.5665], ["F", "4c", 0.0111, 0.25, 0.9037], ["F", "4c", 0.17, 0.25, 0.3652], ["F", "4c", 0.303, 0.25, 0.8344], ["F", "8d", 0.079, 0.5343, 0.6493]], "relaxed_in": "r²SCAN", "starting_structure": "a calculated one from the Materials Project"}, "ground_state": {"method": "r²SCAN", "program": "dft", "energy_above_hull_meV_per_atom": 0, "magnetic_order": "antiferromagnetic", "kind_of_order_is_decided_in_this_method": false}, "notes_on_the_results": {"notes": ["The conductivity would be 10% higher without four-phonon scattering, and unchanged in the relaxation-time approximation.", "Our own correction for the longest sound waves, which phono3py's mesh samples poorly, gives 12% of the conductivity.", "The grains' walls are taken to scatter every phonon. The conductivity in grains includes 0.34 W/(m K) of tunnelling, which was calculated again with the walls' scattering added to the modes' widths. The values by axis within one grain include tunnelling.", "Tunnelling isn't calculated again for the mean values without four-phonon scattering and with one isotope of each element, but is held at 0.34 W/(m K).", "By the fitted force constants, the lowest optical mode at Γ is 55 cm⁻¹, moving the atoms mostly along c, with 65% of its kinetic energy on Gd and 28% on F (15% on F4); and the lowest mode of the waves that double the cell, at q = (1/2, 0, 0), is 31 cm⁻¹, moving the atoms mostly along c, with 49% of its kinetic energy on Gd, 28% on F (13% on F4) and 22% on K. Under 40 cm⁻¹ the fit can be off by tens of cm⁻¹, and can hide a weak instability. A mode can be low because its atoms are heavy, so these shares needn't show which atom is held most loosely.", "At 300 K its phonons are strongly damped. Heat then also shifts their frequencies, which is left out, and can change the value by a third or more.", "A separate calculation of its harmonic spectrum, by frozen waves, found no imaginary mode at its own wavevectors.", "The remaining notes are on the crystal's structure and ground state.", "The magnetic order is undecided, since the lowest states are too close to rank with confidence."]}, "run_times": {"this_property": ["Drawing of randomly displaced supercells: 2 s on 4 vCPUs (AMD EPYC).", "r²SCAN single point, 50 runs (spin-polarised): from 19 s (96 atoms, 2 k-points) to 2.5 min (160 atoms, 6 k-points) on 16 vCPUs (AMD EPYC), summing to 42 min.", "PBEsol single point (32 atoms, 24 k-points, spin-polarised): 49 s on 4 vCPUs (AMD EPYC).", "PBEsol single point (32 atoms, 90 k-points, spin-polarised): 37 s on 16 vCPUs (AMD EPYC).", "PBEsol relaxation (32 atoms, 24 k-points, spin-polarised, 4 steps): 27 s on 16 vCPUs (AMD EPYC).", "PBEsol single point with band energies, 2 runs (32 atoms, 90 k-points, spin-polarised): 53 s (bands at 30 k-points) and 68 s (bands at 46 k-points) on 16 vCPUs (AMD EPYC).", "PBEsol DFPT permittivity and Born charges with their ground state (32 atoms, 24 k-points, further k-points of its own for the field's response, spin-polarised): 97 s on 16 vCPUs (AMD EPYC).", "phono3py and FourPhonon, phonon Boltzmann transport with three-phonon scattering and randomly sampled four-phonon processes, after a fit of force constants to given forces (32 atoms, 175 three-phonon q-points): 7.1 min on 16 vCPUs (Intel Xeon).", "Together these used 14 vCPU-hours."]}}